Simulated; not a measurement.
{"formula": "Ge5Si11", "space_group": "Cm", "property": "Bader charges", "method": {"name": "r²SCAN, with Bader's analysis of the density", "program": "our DFT code", "known_error": "In our tests on over 100 crystals, our DFT code's and VASP's mean charges of an element differed by 0.01 e in the median, and by about 0.3 e at most, in perchlorates, where our DFT code's match a calculation with all the electrons."}, "notes": ["Sites are numbered by element in the order of the structure's list, and are given only where an element's atoms differ by 0.05 e or more.", "A Bader charge is not an oxidation state: in a salt it's usually smaller, and in an alloy it also counts how the atoms share the space.", "Our own script averages the atoms' charges, and gives any maximum of the density on a bond between two like atoms of a non-metal or metalloid to those atoms."], "values": {"mean_charges_e": {"Ge": -0.26, "Si": 0.12}, "charges_of_unlike_sites_e": {"Ge1": -0.29, "Ge2": -0.29, "Ge3": -0.28, "Ge4": -0.19, "Ge5": -0.36, "Ge6": -0.36, "Ge7": -0.29, "Ge8": -0.28, "Ge9": -0.1, "Ge10": -0.2, "Si1": 0.1, "Si2": 0.17, "Si3": 0.02, "Si4": 0.1, "Si5": 0.17, "Si6": 0.02, "Si7": 0.02, "Si8": 0.18, "Si9": 0.08, "Si10": 0.19, "Si11": 0.02, "Si12": 0.08, "Si13": 0.29, "Si14": 0.2, "Si15": 0.09, "Si16": 0.09, "Si17": 0.28, "Si18": 0.08, "Si19": 0.09, "Si20": 0.08, "Si21": 0.03, "Si22": 0.26}, "mean_basin_volumes_Å3": {"Ge": 22.9, "Si": 20.0}}, "structure": {"cell": {"a": 27.809, "b": 3.895, "c": 13.492, "beta": 113.83}, "sites": [["Ge", "2a", 0, 0, 0], ["Ge", "2a", 0.028, 0, 0.3565], ["Ge", "2a", 0.1241, 0, 0.4375], ["Ge", "2a", 0.4036, 0, 0.1725], ["Ge", "2a", 0.528, 0, 0.6073], ["Ge", "2a", 0.6534, 0, 0.0443], ["Ge", "2a", 0.7478, 0, 0.6263], ["Ge", "2a", 0.7795, 0, 0.4808], ["Ge", "2a", 0.8702, 0, 0.0582], ["Ge", "2a", 0.9038, 0, 0.9169], ["Si", "2a", 0.0295, 0, 0.8557], ["Si", "2a", 0.1222, 0, 0.9321], ["Si", "2a", 0.1537, 0, 0.7935], ["Si", "2a", 0.1549, 0, 0.2944], ["Si", "2a", 0.2475, 0, 0.3697], ["Si", "2a", 0.2467, 0, 0.8731], ["Si", "2a", 0.279, 0, 0.2312], ["Si", "2a", 0.2797, 0, 0.7366], ["Si", "2a", 0.372, 0, 0.3137], ["Si", "2a", 0.3721, 0, 0.8071], ["Si", "2a", 0.4039, 0, 0.6694], ["Si", "2a", 0.497, 0, 0.7498], ["Si", "2a", 0.4976, 0, 0.2463], ["Si", "2a", 0.5304, 0, 0.1109], ["Si", "2a", 0.623, 0, 0.1881], ["Si", "2a", 0.6228, 0, 0.6863], ["Si", "2a", 0.6539, 0, 0.5482], ["Si", "2a", 0.7482, 0, 0.1236], ["Si", "2a", 0.7762, 0, 0.9805], ["Si", "2a", 0.8741, 0, 0.5619], ["Si", "2a", 0.9033, 0, 0.4206], ["Si", "2a", 0.9959, 0, 0.4966]], "relaxed_in": "r²SCAN", "starting_structure": "a calculated one from the Open Quantum Materials Database"}, "ground_state": {"method": "r²SCAN", "program": "our DFT code", "energy_above_hull_meV_per_atom": 7, "magnetic_order": "none"}, "notes_on_the_results": {"notes": ["The remaining notes are on the crystal's structure and ground state.", "At its size, the gap in r²SCAN is typically 20 to 40% too narrow, by our tests, and can be under half the real one."]}, "run_times": {"this_property": ["Our DFT code, r²SCAN single point with Bader charges (32 atoms, 80 k-points): 31 s on 16 vCPUs (AMD EPYC)."]}}